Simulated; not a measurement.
{"formula": "Nb2Co3Ir", "space_group": "P6_3/mmc", "property": "Mössbauer parameters", "of": {"nucleus": "193Ir"}, "method": {"name": "r²SCAN", "program": "dft", "known_error": "These runs use the DFT code's usual PAW data, as the ground state did."}, "notes": ["The hyperfine field rests on the calculated magnetic order, leaves out its orbital and dipolar parts, which can be as large, and isn't given as a value. It has hardly been tested at this nucleus, and may be several times off.", "Spin–orbit coupling is left out, which can move the gradients at and beside Ir. In our tests it moved some heavy elements' by next to nothing, and Bi's in Bi₂Se₃ by over half.", "The gradients are those of the magnetic state, whose order, uneven filling of the orbitals or slight distortion can give a site a gradient or an asymmetry that the structure's symmetry forbids.", "The remaining notes are on the crystal's structure and ground state.", "r²SCAN puts the magnetic metals Cr, Fe and Co too low in energy beside many of their compounds, so one that has been made can seem unstable, most of all where that element is among its competing phases.", "r²SCAN can give a metal moments that are too large, or that the real one lacks, and can choose the wrong order."], "caution": "The crystal's structure or ground state is in some doubt; see the notes after the results.", "values": {"sites": {"Ir": {"isomer_shift_mm_per_s": 1.85, "quadrupole_splitting_mm_per_s": -0.79, "Vzz_1e21_V_per_m2": -5.09, "asymmetry": 0.22, "Vzz_axis": "at 32° to its shortest bond (to Co)", "contact_hyperfine_field_T": null}}}, "structure": {"cell": {"a": 4.787, "c": 8.248}, "sites": [["Nb", "4f", "1/3", "2/3", 0.0743], ["Co", "6h", 0.8277, 0.6554, 0.25], ["Ir", "2a", 0, 0, 0]], "relaxed_in": "r²SCAN", "starting_structure": "a calculated one from the Alexandria database"}, "ground_state": {"method": "r²SCAN", "program": "dft", "energy_above_hull_meV_per_atom": 55, "magnetic_order": "antiferromagnetic"}, "notes_on_the_results": {"notes": ["The parameters are for atoms at rest. Velocities are for the γ ray of 73 keV. The splitting has the sign of eQVzz, for the ground level's tabulated quadrupole moment Q of +751 mb (Stone, IAEA, INDC(NDS)-0833, 2021).", "At Ir the calculation gives a contact hyperfine field of zero.", "By Löwdin's projections in the DFT code, Ir's d orbitals hold 7.93 electrons, and dxy + dx²−y² − (dxz + dyz)/2 − dz² is +0.01, with z along the axis of Vzz. These counts move charge from anions to cations, so they compare only between sites with like neighbours, and to about 0.03 electron. A positive imbalance makes Vzz more positive, but uneven p orbitals, which aren't counted, often outweigh it.", "The isomer shift is against Ir metal, from the density at the nucleus by a straight line that is fitted to the measured shifts of 7 sites. So few sites make the known error itself unsure, and five of them are complex ions, which we calculated in salts of our own choice.", "The remaining notes are on the crystal's structure and ground state.", "In its magnetic order, a distortion shifts atoms by up to 0.04 Å, which is averaged out in the structure that is given."]}, "run_times": {"this_property": ["r²SCAN single point with electric field gradients (24 atoms, 576 k-points, spin-polarised): 7.5 min on 16 vCPUs (Intel Xeon).", "r²SCAN single point with electric field gradients on a coarser k-mesh as a check (24 atoms, 270 k-points, spin-polarised): 3.5 min on 16 vCPUs (Intel Xeon).", "r²SCAN single point (24 atoms, 270 k-points, spin-polarised): 57 s on 16 vCPUs (AMD EPYC).", "Together these used 3.2 vCPU-hours."]}}